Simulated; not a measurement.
{"material": "TaC on Si(001)", "family": "metallic compounds on silicon and germanium", "design": {"semiconductor": "Si", "face": "(001)", "contact": "TaC"}, "name": "TaC on Si(001)", "semiconductor": "Si", "semiconductor_face": "(001)", "contact": "TaC", "contact_structure": "rock salt", "contact_space_group": "Fm-3m", "spin": "none, so any magnetic order is left out", "terminating_element": null, "segregated_element": null, "method": "Periodic cells of alternating semiconductor and contact, each with two interfaces and its own orientation of the contact, which takes the strain. The learned potential PET-MAD chose each cell's endings and arrangement. Our DFT code then relaxed all but the semiconductor's middle in r²SCAN (PAW, 480 eV). A barrier joins r²SCAN's Fermi level to the bulk's HSE06 band edges through the electrostatic potential in that middle, with spin–orbit coupling in the valence edge. It and the interface energy are means of the cell's two interfaces. The interface energy is against the bulk semiconductor and the strained contact, whose strain energy is the learned potential's, at the chemical potentials given, which are in the middle of any range that is left free, and against the pure element for any added atoms. That with no reservoir has each cell at the potentials that favour it least, of those that the two crystals allow. A relaxation has settled once its forces are under 0.12 eV/Å and the next step promises under 0.03 eV, or once they are under 0.35 eV/Å and two steps have gained under 0.03 eV.", "check_against_measurements": {"summary": "This method failed its comparison with measurements on such contacts. Against published barriers of 12 compound contacts on Si and Ge, half of them sputtered nitrides and most with one reading, it was 0.30 eV off (root mean square). The difference between two contacts was 0.36 eV off, which is worse than the 0.26 eV of predicting none, and had the right sign in only 7 of 18 pairs that differ by 0.2 eV or more. Three of the nitrides, including the worst miss, had an amorphous layer at the interface, which the calculation lacks, but it fails without them too. SiGe and interface energies are unchecked. So these values are this method's, and aren't known to be a real contact's.", "properties": {}}, "notes": ["every interface is clean and at 0 K; the search lets the outer 3 to 4 Å of each crystal mix, which for a reactive metal can take up most or all of the contact, as that may be only 11 Å thick", "the search is short and can miss the lowest arrangement, and the barriers have no image lowering or band bending", "the k-mesh is shifted to leave out the zone's centre, so states at a band's very edge aren't sampled; a negative barrier means that the Fermi level lies in the band, and its size is rough", "VASP supplied the band edges' small steps from the k-mesh to the true extrema, and the spin–orbit shift"], "electron_barrier_eV": 0.39, "hole_barrier_eV": 0.73, "hse06_band_gap_eV": 1.12, "interface_energy_J_per_m2": 1.29, "interface_energy_with_no_reservoir_J_per_m2": 2.02, "values_are": "means over the cells", "cells_without_a_result": 0, "barrier_standard_error_eV": 0.12, "barrier_standard_error_is": "from the difference between a cell's two interfaces", "chemical_potentials_against_the_elements_eV": {"Si": 0.0, "Ta": -0.74, "C": -0.74}, "cells": [{"contact_face": "(111)", "contact_strains_percent": [3.4, -0.5], "area_angstrom2": 44.4, "formula": "C25Si45Ta30", "electron_barrier_eV": 0.43, "hole_barrier_eV": 0.69, "interface_energy_J_per_m2": 1.29, "rough_electron_barriers_at_the_semiconductors_upper_and_lower_faces_from_the_field_in_its_middle_eV": [0.57, 0.29], "depth_of_the_deepest_atom_whose_bonding_differs_from_the_bulks_angstrom": 5.5, "k_mesh": [6, 4, 1], "largest_force_eV_per_angstrom": 0.077, "relaxation_settled": true, "thickest_mixed_layer_angstrom": 0.0, "contact_atoms": 55, "contact_atoms_over_3.6_angstrom_from_the_semiconductors": 37, "structure_from_the_learned_potential": {"lattice_angstrom": [[3.846, 3.846, 0.0], [-7.693, 3.846, 0.0], [4.789, -0.034, 34.714]], "species": ["Ta", "Ta", "Ta", "Ta", "Ta", "C", "C", "C", "C", "C", "Ta", "Ta", "Ta", "Ta", "Ta", "Si", "Si", "Si", "Si", "Si", "Si", "Si", "Si", "Si", "Si", "Si", "Si", "Si", "Si", "Si", "Si", "Si", "Si", "Si", "Si", "Si", "Si", "Si", "Si", "Si", "Si", "Si", "Si", "Si", "Si", "Si", "Si", "Si", "Si", "Si", "Si", "Si", "Si", "Si", "Si", "Si", "Si", "Si", "Si", "Si", "Ta", "Ta", "Ta", "Ta", "Ta", "C", "C", "C", "C", "C", "Ta", "Ta", "Ta", "Ta", "Ta", "C", "C", "C", "C", "C", "Ta", "Ta", "Ta", "Ta", "Ta", "C", "C", "C", "C", "C", "Ta", "Ta", "Ta", "Ta", "Ta", "C", "C", "C", "C", "C"], "cartesian_positions_angstrom": [[-2.526, 2.016, -12.57], [-4.863, 4.311, -12.578], [-1.756, 5.078, -12.562], [0.535, 2.763, -12.563], [-4.074, 7.399, -12.546], [-6.125, 3.021, -11.324], [-3.069, 3.784, -11.302], [0.037, 4.589, -11.292], [-0.737, 1.474, -11.27], [2.313, 2.267, -11.271], [-1.253, 3.292, -10.14], [-3.592, 5.564, -10.175], [1.769, 4.063, -10.13], [-4.368, 2.514, -10.091], [-6.622, 4.779, -10.086], [0.503, 2.636, -8.252], [-4.794, 4.472, -8.162], [-2.709, 2.546, -8.077], [-2.757, 6.741, -8.016], [-1.424, 4.705, -7.912], [1.978, 4.299, -7.428], [-3.705, 3.852, -6.176], [3.83, 3.8, -6.127], [0.013, 3.87, -6.15], [-3.846, 5.77, -4.76], [0.0, 1.923, -4.76], [0.0, 5.77, -4.76], [-1.923, 1.923, -3.4], [-1.923, 5.77, -3.4], [1.923, 1.923, -3.4], [-1.923, 3.846, -2.04], [-5.77, 3.846, -2.04], [1.923, 3.846, -2.04], [3.846, 3.846, -0.68], [0.0, 3.846, -0.68], [-3.846, 3.846, -0.68], [0.0, 1.923, 0.68], [0.0, 5.77, 0.68], [-3.846, 5.77, 0.68], [-1.923, 5.77, 2.04], [1.923, 1.923, 2.04], [-1.923, 1.923, 2.04], [-5.77, 3.846, 3.4], [1.923, 3.846, 3.4], [-1.923, 3.846, 3.4], [0.0, 3.846, 4.76], [-3.846, 3.846, 4.76], [0.0, 0.0, 4.76], [0.028, 5.77, 6.142], [-3.882, 5.771, 6.146], [-0.002, 1.92, 6.087], [-1.924, 5.774, 7.464], [-1.854, 1.904, 7.496], [1.845, 1.935, 7.504], [-1.85, 3.833, 8.816], [-5.809, 3.852, 8.835], [1.912, 3.848, 8.906], [-3.807, 3.863, 10.078], [-3.854, 7.073, 10.117], [-0.015, 4.526, 10.124], [1.847, 3.842, 11.963], [-1.266, 3.162, 12.027], [-6.63, 4.565, 12.098], [-4.285, 2.311, 12.119], [-3.596, 5.409, 12.14], [0.519, 2.57, 13.13], [-2.515, 1.779, 13.179], [-1.778, 4.858, 13.228], [-4.861, 4.106, 13.275], [-4.084, 7.22, 13.282], [-0.771, 1.306, 14.461], [-5.389, 5.929, 14.482], [0.042, 4.332, 14.48], [-3.06, 3.574, 14.518], [-2.274, 6.647, 14.522], [-3.598, 5.363, 15.779], [-4.347, 2.273, 15.78], [1.805, 3.846, 15.775], [-6.667, 4.608, 15.78], [-1.266, 3.067, 15.778], [0.509, 2.537, 17.077], [-4.107, 7.152, 17.076], [-1.799, 4.843, 17.08], [-2.568, 1.77, 17.074], [-4.876, 4.075, 17.083], [-5.405, 5.856, 18.321], [-2.329, 6.624, 18.323], [-0.016, 4.321, 18.325], [-0.784, 1.242, 18.322], [-3.096, 3.548, 18.324], [-1.314, 3.02, 19.568], [1.768, 3.793, 19.57], [-3.626, 5.328, 19.57], [-4.389, 2.255, 19.569], [-6.694, 4.558, 19.57], [0.473, 2.498, 20.866], [-4.141, 7.114, 20.862], [-1.846, 4.806, 20.866], [-2.608, 1.73, 20.869], [-4.914, 4.032, 20.871]]}, "structure_relaxed_in_r2scan": {"lattice_angstrom": [[3.846, 3.846, 0.0], [-7.693, 3.846, 0.0], [4.98, 0.076, 34.808]], "species": ["Ta", "Ta", "Ta", "Ta", "Ta", "C", "C", "C", "C", "C", "Ta", "Ta", "Ta", "Ta", "Ta", "Si", "Si", "Si", "Si", "Si", "Si", "Si", "Si", "Si", "Si", "Si", "Si", "Si", "Si", "Si", "Si", "Si", "Si", "Si", "Si", "Si", "Si", "Si", "Si", "Si", "Si", "Si", "Si", "Si", "Si", "Si", "Si", "Si", "Si", "Si", "Si", "Si", "Si", "Si", "Si", "Si", "Si", "Si", "Si", "Si", "Ta", "Ta", "Ta", "Ta", "Ta", "C", "C", "C", "C", "C", "Ta", "Ta", "Ta", "Ta", "Ta", "C", "C", "C", "C", "C", "Ta", "Ta", "Ta", "Ta", "Ta", "C", "C", "C", "C", "C", "Ta", "Ta", "Ta", "Ta", "Ta", "C", "C", "C", "C", "C"], "cartesian_positions_angstrom": [[-2.645, 1.944, -12.578], [-4.978, 4.245, -12.607], [-1.879, 5.001, -12.556], [0.438, 2.693, -12.57], [-4.204, 7.332, -12.544], [-6.243, 2.957, -11.332], [-3.19, 3.716, -11.305], [-0.064, 4.512, -11.3], [-0.847, 1.409, -11.297], [2.204, 2.209, -11.289], [-1.339, 3.201, -10.138], [-3.72, 5.499, -10.162], [1.66, 4.016, -10.113], [-4.474, 2.45, -10.114], [-6.726, 4.719, -10.112], [0.399, 2.532, -8.216], [-4.874, 4.301, -8.164], [-2.811, 2.39, -8.116], [-2.849, 6.68, -7.994], [-1.62, 4.574, -7.802], [1.9, 4.201, -7.39], [-3.645, 3.86, -6.198], [3.781, 3.803, -6.116], [-0.06, 3.861, -6.105], [-3.846, 5.77, -4.76], [0.0, 1.923, -4.76], [0.0, 5.77, -4.76], [-1.923, 1.923, -3.4], [-1.923, 5.77, -3.4], [1.923, 1.923, -3.4], [-1.923, 3.846, -2.04], [-5.77, 3.846, -2.04], [1.923, 3.846, -2.04], [3.846, 3.846, -0.68], [0.0, 3.846, -0.68], [-3.846, 3.846, -0.68], [0.0, 1.923, 0.68], [0.0, 5.77, 0.68], [-3.846, 5.77, 0.68], [-1.923, 5.77, 2.04], [1.923, 1.923, 2.04], [-1.923, 1.923, 2.04], [-5.77, 3.846, 3.4], [1.923, 3.846, 3.4], [-1.923, 3.846, 3.4], [0.0, 3.846, 4.76], [-3.846, 3.846, 4.76], [0.0, 0.0, 4.76], [0.03, 5.768, 6.143], [-3.878, 5.772, 6.147], [0.0, 1.924, 6.077], [-1.923, 5.767, 7.463], [-1.848, 1.896, 7.486], [1.845, 1.953, 7.492], [-1.846, 3.822, 8.816], [-5.828, 3.863, 8.807], [1.92, 3.853, 8.908], [-3.831, 3.836, 10.04], [-3.851, 7.066, 10.121], [-0.002, 4.515, 10.127], [1.887, 3.858, 12.0], [-1.203, 3.13, 12.069], [-6.601, 4.618, 12.079], [-4.226, 2.307, 12.141], [-3.557, 5.388, 12.136], [0.558, 2.568, 13.204], [-2.488, 1.773, 13.237], [-1.729, 4.861, 13.251], [-4.823, 4.111, 13.284], [-4.033, 7.213, 13.286], [-0.74, 1.285, 14.497], [-5.359, 5.899, 14.519], [0.062, 4.327, 14.513], [-3.017, 3.576, 14.533], [-2.232, 6.639, 14.523], [-3.546, 5.371, 15.825], [-4.304, 2.29, 15.83], [1.848, 3.837, 15.816], [-6.619, 4.607, 15.815], [-1.226, 3.071, 15.82], [0.562, 2.565, 17.143], [-4.048, 7.176, 17.128], [-1.743, 4.85, 17.142], [-2.506, 1.781, 17.133], [-4.834, 4.095, 17.148], [-5.342, 5.87, 18.378], [-2.27, 6.644, 18.381], [0.036, 4.342, 18.38], [-0.728, 1.26, 18.376], [-3.037, 3.569, 18.38], [-1.25, 3.031, 19.634], [1.826, 3.804, 19.613], [-3.548, 5.361, 19.641], [-4.314, 2.28, 19.622], [-6.648, 4.583, 19.638], [0.541, 2.532, 20.944], [-4.072, 7.149, 20.943], [-1.769, 4.838, 20.941], [-2.536, 1.757, 20.946], [-4.842, 4.066, 20.938]]}}, {"contact_face": "(111)", "contact_strains_percent": [-0.5, -4.2], "area_angstrom2": 74.0, "formula": "C45Si80Ta55", "electron_barrier_eV": 0.34, "hole_barrier_eV": 0.78, "interface_energy_J_per_m2": 1.28, "rough_electron_barriers_at_the_semiconductors_upper_and_lower_faces_from_the_field_in_its_middle_eV": [0.53, 0.15], "k_mesh": [6, 2, 1], "largest_force_eV_per_angstrom": 0.074, "relaxation_settled": true, "thickest_mixed_layer_angstrom": 0.5, "contact_atoms": 100, "contact_atoms_over_3.6_angstrom_from_the_semiconductors": 72, "structure_from_the_learned_potential": {"lattice_angstrom": [[3.846, 3.846, 0.0], [-11.539, 7.693, 0.0], [-5.483, 1.224, 37.134]], "species": ["Ta", "Ta", "Ta", "Ta", "Ta", "Ta", "Ta", "Ta", "Ta", "C", "C", "C", "C", "C", "C", "C", "C", "C", "Ta", "Ta", "Ta", "Ta", "Ta", "Ta", "Ta", "Ta", "Ta", "Si", "Si", "Si", "Si", "Si", "Ta", "Si", "Si", "Si", "Si", "Si", "Si", "Si", "Si", "Si", "Si", "Si", "Si", "Si", "Si", "Si", "Si", "Si", "Si", "Si", "Si", "Si", "Si", "Si", "Si", "Si", "Si", "Si", "Si", "Si", "Si", "Si", "Si", "Si", "Si", "Si", "Si", "Si", "Si", "Si", "Si", "Si", "Si", "Si", "Si", "Si", "Si", "Si", "Si", "Si", "Si", "Si", "Si", "Si", "Si", "Si", "Si", "Si", "Si", "Si", "Si", "Si", "Si", "Si", "Si", "Si", "Si", "Si", "Si", "Si", "Si", "Si", "Si", "Si", "Si", "Si", "Ta", "Ta", "Ta", "Ta", "Ta", "Ta", "Ta", "Ta", "Ta", "C", "C", "C", "C", "C", "C", "C", "C", "C", "Ta", "Ta", "Ta", "Ta", "Ta", "Ta", "Ta", "Ta", "Ta", "C", "C", "C", "C", "C", "C", "C", "C", "C", "Ta", "Ta", "Ta", "Ta", "Ta", "Ta", "Ta", "Ta", "Ta", "C", "C", "C", "C", "C", "C", "C", "C", "C", "Ta", "Ta", "Ta", "Ta", "Ta", "Ta", "Ta", "Ta", "Ta", "C", "C", "C", "C", "C", "C", "C", "C", "C"], "cartesian_positions_angstrom": [[-5.112, 6.406, -14.615], [-8.143, 5.555, -14.613], [2.122, 2.977, -14.59], [-0.861, 2.134, -14.583], [-2.988, 4.227, -14.583], [-7.278, 8.518, -14.587], [-2.135, 7.229, -14.58], [-10.257, 7.648, -14.57], [-0.029, 5.104, -14.568], [-6.405, 5.142, -13.342], [0.87, 1.695, -13.319], [-3.39, 5.929, -13.318], [-7.684, 10.216, -13.298], [1.705, 4.712, -13.287], [-5.568, 8.133, -13.3], [-4.277, 2.959, -13.24], [-1.31, 3.861, -13.218], [-8.546, 7.256, -13.227], [-3.837, 7.695, -12.187], [-0.397, 0.427, -12.118], [0.422, 3.442, -12.091], [-6.809, 6.81, -12.087], [-4.692, 4.719, -12.07], [-8.964, 9.02, -12.036], [-2.589, 2.567, -11.981], [-5.965, 9.807, -11.973], [-1.749, 5.581, -11.876], [-7.846, 5.37, -10.131], [-3.896, 6.348, -10.086], [-7.754, 10.382, -10.066], [0.108, 1.823, -10.034], [0.163, 4.92, -10.047], [-3.789, 3.747, -9.592], [-5.878, 5.772, -8.947], [-1.858, 5.7, -8.959], [-5.87, 9.664, -8.848], [-1.833, 1.954, -8.795], [-9.517, 9.605, -8.752], [-5.736, 3.824, -7.559], [-5.84, 7.677, -7.53], [-1.96, 3.868, -7.448], [1.924, 3.87, -7.446], [-9.541, 7.686, -7.432], [3.872, 3.854, -6.118], [-3.865, 7.687, -6.195], [-7.665, 7.682, -6.074], [0.001, 3.852, -6.116], [-3.876, 3.851, -6.097], [0.0, 1.923, -4.76], [-7.693, 5.77, -4.76], [-7.693, 9.616, -4.76], [0.0, 5.77, -4.76], [-3.846, 5.77, -4.76], [-5.77, 9.616, -3.4], [-1.923, 5.77, -3.4], [-5.77, 5.77, -3.4], [1.923, 1.923, -3.4], [-1.923, 1.923, -3.4], [-9.616, 7.693, -2.04], [-1.923, 7.693, -2.04], [-5.77, 7.693, -2.04], [1.923, 3.846, -2.04], [-1.923, 3.846, -2.04], [-3.846, 7.693, -0.68], [0.0, 3.846, -0.68], [-3.846, 3.846, -0.68], [-7.693, 7.693, -0.68], [3.846, 3.846, -0.68], [-7.693, 5.77, 0.68], [0.0, 5.77, 0.68], [-3.846, 5.77, 0.68], [-7.693, 9.616, 0.68], [0.0, 1.923, 0.68], [-1.923, 5.77, 2.04], [1.923, 1.923, 2.04], [-1.923, 1.923, 2.04], [-5.77, 5.77, 2.04], [-5.77, 9.616, 2.04], [-1.923, 7.693, 3.4], [1.923, 3.846, 3.4], [-1.923, 3.846, 3.4], [-5.77, 7.693, 3.4], [-9.616, 7.693, 3.4], [0.0, 3.846, 4.76], [-7.693, 7.693, 4.76], [3.846, 3.846, 4.76], [-3.846, 3.846, 4.76], [-3.846, 7.693, 4.76], [-0.024, 5.777, 6.092], [-7.664, 9.62, 6.121], [-0.032, 1.92, 6.124], [-3.85, 5.77, 6.195], [-7.673, 5.759, 6.096], [1.925, 1.924, 7.432], [-5.709, 9.602, 7.462], [-1.994, 1.928, 7.462], [-1.866, 5.762, 7.536], [-5.832, 5.772, 7.544], [-9.568, 7.682, 8.778], [1.892, 3.85, 8.785], [-1.858, 3.799, 8.886], [-5.846, 7.736, 8.893], [-5.762, 3.836, 8.924], [0.02, 0.042, 10.038], [0.068, 3.104, 10.071], [-7.777, 8.468, 10.088], [-3.909, 7.252, 10.105], [-3.776, 4.313, 10.127], [-5.962, 7.905, 11.96], [-1.761, 3.686, 11.962], [-9.017, 7.105, 12.02], [1.224, 4.47, 12.057], [-0.917, 6.67, 12.098], [-6.892, 4.9, 12.123], [-8.147, 10.056, 12.102], [0.342, 1.522, 12.123], [-3.904, 5.785, 12.194], [-3.032, 2.385, 13.24], [-7.305, 6.675, 13.238], [-6.429, 9.627, 13.246], [-9.445, 8.766, 13.29], [-2.165, 5.35, 13.31], [-0.052, 3.273, 13.312], [2.933, 4.093, 13.33], [-5.18, 4.489, 13.355], [-4.316, 7.545, 13.362], [-7.705, 8.367, 14.577], [-1.318, 1.988, 14.578], [-5.6, 6.249, 14.6], [-0.456, 4.96, 14.606], [-4.747, 9.259, 14.605], [1.681, 2.798, 14.6], [-10.721, 7.5, 14.6], [-3.434, 4.08, 14.621], [-2.606, 7.06, 14.644], [-8.985, 7.121, 15.925], [-5.995, 7.971, 15.928], [0.406, 1.544, 15.918], [-8.136, 10.092, 15.921], [-1.714, 3.692, 15.938], [1.275, 4.541, 15.92], [-3.878, 5.809, 15.941], [-0.87, 6.675, 15.943], [-6.86, 4.967, 15.93], [2.995, 4.131, 17.266], [-9.398, 8.833, 17.265], [-2.992, 2.416, 17.272], [0.004, 3.274, 17.27], [-5.134, 4.552, 17.283], [-2.14, 5.408, 17.282], [-7.268, 6.695, 17.269], [-4.278, 7.548, 17.278], [-6.41, 9.69, 17.264], [-10.661, 7.57, 18.569], [-7.67, 8.423, 18.572], [-1.263, 2.01, 18.573], [1.732, 2.868, 18.572], [-3.405, 4.143, 18.578], [-0.41, 5.0, 18.577], [-5.546, 6.281, 18.581], [-2.555, 7.133, 18.582], [-4.686, 9.274, 18.576], [1.319, 4.592, 19.877], [0.466, 1.601, 19.87], [-0.824, 6.726, 19.883], [-1.678, 3.736, 19.879], [-6.807, 5.012, 19.888], [-3.818, 5.871, 19.888], [-8.937, 7.154, 19.876], [-5.948, 8.007, 19.889], [-8.078, 10.149, 19.872], [3.048, 4.183, 21.213], [-9.338, 8.893, 21.212], [-2.949, 2.468, 21.226], [0.039, 3.319, 21.211], [-5.081, 4.609, 21.227], [-2.083, 5.467, 21.232], [-7.222, 6.732, 21.224], [-4.231, 7.584, 21.228], [-6.354, 9.735, 21.222]]}, "structure_relaxed_in_r2scan": {"lattice_angstrom": [[3.846, 3.846, 0.0], [-11.539, 7.693, 0.0], [-5.468, 1.16, 37.22]], "species": ["Ta", "Ta", "Ta", "Ta", "Ta", "Ta", "Ta", "Ta", "Ta", "C", "C", "C", "C", "C", "C", "C", "C", "C", "Ta", "Ta", "Ta", "Ta", "Ta", "Ta", "Ta", "Ta", "Ta", "Si", "Si", "Si", "Si", "Si", "Ta", "Si", "Si", "Si", "Si", "Si", "Si", "Si", "Si", "Si", "Si", "Si", "Si", "Si", "Si", "Si", "Si", "Si", "Si", "Si", "Si", "Si", "Si", "Si", "Si", "Si", "Si", "Si", "Si", "Si", "Si", "Si", "Si", "Si", "Si", "Si", "Si", "Si", "Si", "Si", "Si", "Si", "Si", "Si", "Si", "Si", "Si", "Si", "Si", "Si", "Si", "Si", "Si", "Si", "Si", "Si", "Si", "Si", "Si", "Si", "Si", "Si", "Si", "Si", "Si", "Si", "Si", "Si", "Si", "Si", "Si", "Si", "Si", "Si", "Si", "Si", "Ta", "Ta", "Ta", "Ta", "Ta", "Ta", "Ta", "Ta", "Ta", "C", "C", "C", "C", "C", "C", "C", "C", "C", "Ta", "Ta", "Ta", "Ta", "Ta", "Ta", "Ta", "Ta", "Ta", "C", "C", "C", "C", "C", "C", "C", "C", "C", "Ta", "Ta", "Ta", "Ta", "Ta", "Ta", "Ta", "Ta", "Ta", "C", "C", "C", "C", "C", "C", "C", "C", "C", "Ta", "Ta", "Ta", "Ta", "Ta", "Ta", "Ta", "Ta", "Ta", "C", "C", "C", "C", "C", "C", "C", "C", "C"], "cartesian_positions_angstrom": [[-5.175, 6.425, -14.677], [-8.172, 5.575, -14.68], [2.073, 2.986, -14.647], [-0.904, 2.136, -14.649], [-3.023, 4.277, -14.653], [-7.307, 8.546, -14.647], [-2.184, 7.282, -14.647], [-10.293, 7.69, -14.648], [-0.061, 5.13, -14.625], [-6.45, 5.164, -13.388], [0.831, 1.71, -13.364], [-3.444, 5.967, -13.374], [-7.735, 10.246, -13.357], [1.664, 4.711, -13.354], [-5.596, 8.161, -13.376], [-4.317, 2.996, -13.339], [-1.343, 3.883, -13.302], [-8.588, 7.291, -13.324], [-3.895, 7.726, -12.225], [-0.447, 0.452, -12.165], [0.363, 3.441, -12.153], [-6.872, 6.846, -12.184], [-4.724, 4.729, -12.151], [-9.005, 9.018, -12.096], [-2.642, 2.58, -12.099], [-5.998, 9.837, -12.096], [-1.787, 5.597, -11.99], [-7.824, 5.459, -10.165], [-3.986, 6.317, -10.121], [-7.759, 10.39, -10.108], [0.028, 1.888, -10.032], [0.153, 4.974, -10.098], [-3.845, 3.739, -9.677], [-5.908, 5.794, -8.867], [-1.921, 5.7, -9.081], [-5.873, 9.666, -8.884], [-1.899, 1.924, -8.74], [-9.541, 9.583, -8.806], [-5.751, 3.81, -7.566], [-5.843, 7.717, -7.506], [-1.965, 3.882, -7.482], [1.937, 3.828, -7.434], [-9.534, 7.674, -7.457], [3.888, 3.845, -6.122], [-3.864, 7.682, -6.184], [-7.675, 7.687, -6.068], [-0.012, 3.856, -6.124], [-3.877, 3.848, -6.124], [0.0, 1.923, -4.76], [-7.693, 5.77, -4.76], [-7.693, 9.616, -4.76], [0.0, 5.77, -4.76], [-3.846, 5.77, -4.76], [-5.77, 9.616, -3.4], [-1.923, 5.77, -3.4], [-5.77, 5.77, -3.4], [1.923, 1.923, -3.4], [-1.923, 1.923, -3.4], [-9.616, 7.693, -2.04], [-1.923, 7.693, -2.04], [-5.77, 7.693, -2.04], [1.923, 3.846, -2.04], [-1.923, 3.846, -2.04], [-3.846, 7.693, -0.68], [0.0, 3.846, -0.68], [-3.846, 3.846, -0.68], [-7.693, 7.693, -0.68], [3.846, 3.846, -0.68], [-7.693, 5.77, 0.68], [0.0, 5.77, 0.68], [-3.846, 5.77, 0.68], [-7.693, 9.616, 0.68], [0.0, 1.923, 0.68], [-1.923, 5.77, 2.04], [1.923, 1.923, 2.04], [-1.923, 1.923, 2.04], [-5.77, 5.77, 2.04], [-5.77, 9.616, 2.04], [-1.923, 7.693, 3.4], [1.923, 3.846, 3.4], [-1.923, 3.846, 3.4], [-5.77, 7.693, 3.4], [-9.616, 7.693, 3.4], [0.0, 3.846, 4.76], [-7.693, 7.693, 4.76], [3.846, 3.846, 4.76], [-3.846, 3.846, 4.76], [-3.846, 7.693, 4.76], [-0.024, 5.776, 6.075], [-7.67, 9.622, 6.134], [-0.026, 1.92, 6.133], [-3.849, 5.772, 6.19], [-7.668, 5.761, 6.089], [1.919, 1.925, 7.469], [-5.7, 9.607, 7.46], [-2.002, 1.945, 7.45], [-1.86, 5.758, 7.513], [-5.827, 5.784, 7.536], [-9.554, 7.672, 8.817], [1.862, 3.883, 8.801], [-1.862, 3.812, 8.87], [-5.825, 7.744, 8.884], [-5.744, 3.834, 8.893], [-0.003, 0.01, 10.034], [0.04, 3.128, 10.103], [-7.739, 8.431, 10.127], [-3.886, 7.31, 10.116], [-3.77, 4.263, 10.142], [-5.96, 7.939, 12.085], [-1.761, 3.685, 12.084], [-8.981, 7.127, 12.115], [1.241, 4.5, 12.098], [-0.888, 6.681, 12.168], [-6.873, 4.942, 12.162], [-8.102, 10.083, 12.163], [0.366, 1.527, 12.166], [-3.867, 5.802, 12.228], [-3.023, 2.388, 13.316], [-7.288, 6.684, 13.328], [-6.412, 9.644, 13.328], [-9.421, 8.802, 13.338], [-2.156, 5.366, 13.371], [-0.024, 3.274, 13.357], [2.953, 4.114, 13.366], [-5.159, 4.514, 13.381], [-4.276, 7.558, 13.39], [-7.702, 8.383, 14.643], [-1.312, 1.983, 14.649], [-5.569, 6.258, 14.659], [-0.448, 4.97, 14.646], [-4.724, 9.255, 14.654], [1.708, 2.826, 14.644], [-10.695, 7.53, 14.651], [-3.433, 4.103, 14.672], [-2.574, 7.101, 14.686], [-8.974, 7.124, 15.979], [-5.982, 7.971, 15.982], [0.42, 1.556, 15.972], [-8.118, 10.103, 15.977], [-1.712, 3.694, 15.987], [1.28, 4.545, 15.97], [-3.856, 5.828, 15.994], [-0.856, 6.682, 15.993], [-6.844, 4.977, 15.984], [2.988, 4.122, 17.336], [-9.397, 8.833, 17.334], [-2.998, 2.404, 17.349], [0.006, 3.273, 17.332], [-5.13, 4.548, 17.35], [-2.129, 5.406, 17.344], [-7.266, 6.691, 17.339], [-4.275, 7.548, 17.349], [-6.412, 9.683, 17.335], [-10.667, 7.559, 18.605], [-7.676, 8.413, 18.61], [-1.267, 2.005, 18.606], [1.726, 2.853, 18.606], [-3.407, 4.137, 18.615], [-0.418, 4.988, 18.614], [-5.545, 6.273, 18.614], [-2.556, 7.121, 18.617], [-4.69, 9.264, 18.611], [1.307, 4.573, 19.873], [0.453, 1.586, 19.875], [-0.834, 6.713, 19.886], [-1.686, 3.724, 19.888], [-6.809, 5.005, 19.885], [-3.83, 5.861, 19.897], [-8.943, 7.134, 19.882], [-5.957, 7.991, 19.892], [-8.094, 10.131, 19.876], [3.025, 4.155, 21.226], [-9.367, 8.857, 21.232], [-2.965, 2.44, 21.244], [0.023, 3.295, 21.234], [-5.106, 4.577, 21.248], [-2.109, 5.431, 21.254], [-7.238, 6.717, 21.248], [-4.247, 7.564, 21.251], [-6.376, 9.709, 21.238]]}}], "notes_on_the_results": {"notes": ["the search could add or remove atoms at the chemical potentials given, as if from a reservoir, and the interface energy includes what that gained; had the two crystals been their only source, with pure elements left over, the same cells would give 2.02 J/m², or less if those elements reacted in turn"]}, "run_times": ["structure search with the learned potential PET-MAD, 4 runs (100 to 221 atoms): 345 to 629 s each on 16 vCPUs (Intel Xeon).", "r²SCAN relaxation in our DFT code, 2 runs (100 to 180 atoms): 127 to 595 s each on 16 vCPUs (AMD EPYC, Intel Xeon).", "r²SCAN single point in our DFT code (100 atoms): 326 s on 16 vCPUs (Intel Xeon).", "r²SCAN single point in our DFT code (180 atoms): 636 s on 16 vCPUs (Intel Xeon)."]}